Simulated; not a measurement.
{"material": "amorphous SiO₂/largely crystalline HfO₂ with an oxide layer of 75% Al and 25% Ga", "family": "dipole layers between amorphous silica and largely crystalline hafnia", "design": {"dopant": "Ga", "codopant": "Al", "share": 75}, "added_cations_1e14_per_cm2": {"Al": 5.44, "Ga": 1.81}, "method": "Learned potentials made this structure. NEP89 quenched the two films, and PET-MAD relaxed them, and then, with every mass set to 25 u, melted the middle of the stack at 5000 K, held it at 3200 K for 4.5 ps, cooled it to 1400 K in 9 ps and then to 100 K, and relaxed it. r²SCAN at 500 eV (PAW, Γ point, dipole correction) then relaxed it for up to 12 steps, towards 0.12 eV/Å. Atoms tagged 0 stayed where the potentials put them, and those tagged 2 moved as one body. The undoped stacks' and crystalline oxides' values were calculated beforehand in the DFT code, with the same PAW files. A threshold shift is the vacuum step of a blank, which is the same stack with a layer of HfO₂, less this stack's.", "check_against_measurements": "This method missed its check: for six elements, differences between mean shifts were 0.32 V off, where 0.25 was allowed and predicting no change gives 0.44. That supports a large change's direction, and not its size. The other quantities are unchecked. Measured with Al alone, in other stacks: +40 mV for each 10¹⁴/cm² (Suarez-Segovia et al., IEEE Electron Device Letters), and +0.12 V for 0.56 nm of its oxide (Zheng et al., IEEE Transactions on Electron Devices, 2022). No measured shift was compared for Ga.", "limits": "There is no silicon channel, gate metal or fixed charge, and the layer was put at the interface by hand. The potentials have no explicit long-range electrostatics. PET-MAD's energies favour large dipoles more than r²SCAN's do, so it probably exaggerates differences between layers. The slab's free faces can set its gap. The melt's height is fixed by an assumed volume for each oxide, which the added thickness mostly repeats.", "note": "This is one small glass. Its step scatters from glass to glass by 0.6 to 1.2 V, depending on the layer, so only the mean of many is a prediction. A state's shares are as the DFT code divides it among the atoms, and another division would give other shares.", "zero_of_the_shifts": "The blank only adds HfO₂ to HfO₂, which should shift nothing, yet its vacuum step lies 0.26 ± 0.05 V from that of the stack with no layer, for an unknown cause. So the zero of these shifts is unsure by about that much, and those from the blank were mostly more negative than the measured ones.", "threshold_shift_of_all_cells_V": {"mean": 0.193, "standard_error": 0.076, "cells": 128, "mean_from_the_stack_with_no_layer": 0.458}, "r2SCAN": {"vacuum_step_hafnia_less_silica_eV": -0.926, "slab_gap_eV": 4.09, "highest_filled_state_shares": {"Si": 0.0, "O": 0.95, "Hf": 0.05, "Ga": 0.0, "Al": 0.0}, "lowest_empty_state_shares": {"Si": 0.02, "O": 0.49, "Hf": 0.36, "Ga": 0.1, "Al": 0.02}, "threshold_shift_V": -1.096, "largest_force_left_eV_per_angstrom": 0.092, "dopants": {"Al": {"effective_coordination_number": 4.11, "oxygen_bond_angstrom": 1.792, "share_of_its_oxygens_on_Si": 0.43, "share_of_its_oxygens_on_Hf": 0.62}, "Ga": {"effective_coordination_number": 3.65, "oxygen_bond_angstrom": 1.833, "share_of_its_oxygens_on_Si": 0.43, "share_of_its_oxygens_on_Hf": 0.57}}, "Si_O_Si_bridges": 42, "oxygens_on_one_Si": 11, "O_O_bonds": 0}, "structure_from_the_learned_potentials": {"cell_angstrom": [10.5, 10.5, 29.0], "elements": "Si O Si O Si O Si Si O O O Si O Si O O O Si O O O O Si O Si O O O O Si O O O O O O Si Si Si Si Si O O O O O Si O O O O O O O O O Si O O O Si Si O O O Si O Si O O Si Si O O Hf Hf O O Hf O Hf O O O O Hf Hf O Hf O Hf O O Hf O O O O O Hf O Hf O O O O Hf O O O O Hf O O Hf O O Hf Hf O O Hf O Hf Hf O Hf O O O Hf O O O Hf O O O O O O Hf Hf O O O Ga Al O O O Al O Al O Al O O Ga O Al O O Al", "tags": "01010000111111011111110110011001001011101000011110000010000101001101001012122112212112211222111221112121111122121111221112221212122122122212122211111111111111111111", "positions_angstrom": [[3.743, 9.258, 7.547], [5.331, 3.859, 11.01], [0.996, 9.025, 6.705], [3.415, 10.427, 12.402], [5.669, 6.847, 7.713], [3.729, 0.395, 7.76], [1.188, 6.043, 6.386], [9.689, 3.949, 6.154], [6.856, 10.225, 11.745], [2.626, 7.894, 12.59], [9.409, 4.166, 12.74], [8.763, 1.368, 9.613], [1.677, 6.977, 10.142], [1.864, 5.405, 10.527], [6.398, 7.084, 9.138], [5.695, 6.463, 13.538], [4.437, 4.076, 13.595], [7.072, 5.925, 12.95], [0.427, 4.713, 10.176], [9.147, 0.191, 10.637], [6.939, 4.28, 12.997], [0.139, 1.941, 12.788], [3.985, 4.706, 6.507], [5.356, 1.842, 12.749], [3.593, 1.508, 12.622], [5.349, 4.508, 5.581], [6.988, 3.467, 7.415], [8.945, 2.655, 10.607], [3.307, 2.286, 11.223], [10.188, 5.199, 8.82], [9.614, 4.097, 7.782], [1.128, 6.512, 16.845], [8.946, 6.193, 9.104], [3.477, 3.138, 6.746], [2.188, 5.346, 12.125], [4.702, 2.614, 8.827], [5.549, 3.603, 12.587], [8.288, 9.528, 11.314], [4.062, 3.304, 10.161], [4.295, 1.884, 7.443], [9.288, 2.639, 12.241], [2.595, 9.152, 6.398], [4.532, 5.652, 7.758], [8.241, 4.316, 5.449], [0.747, 9.041, 8.316], [3.021, 4.502, 9.818], [2.11, 6.519, 13.229], [8.198, 8.461, 10.13], [8.979, 8.898, 12.592], [8.18, 1.117, 6.411], [0.695, 7.567, 6.039], [9.844, 1.242, 8.42], [0.072, 10.287, 6.217], [0.232, 5.026, 5.568], [1.505, 9.462, 10.832], [2.716, 5.594, 5.982], [6.854, 4.629, 6.264], [5.634, 1.477, 6.63], [7.288, 1.22, 8.822], [6.494, 0.034, 14.333], [9.772, 1.103, 6.769], [6.767, 0.773, 12.978], [5.046, 8.304, 7.21], [3.22, 8.6, 8.94], [7.521, 6.33, 11.449], [7.773, 6.932, 9.96], [6.85, 6.189, 6.773], [1.723, 8.499, 9.546], [0.929, 5.877, 7.997], [10.278, 2.436, 5.97], [2.13, 9.413, 12.332], [7.044, 1.832, 7.326], [4.747, 1.331, 16.075], [3.048, 3.109, 21.538], [5.31, 1.113, 18.159], [1.799, 6.601, 23.125], [5.902, 4.855, 23.548], [8.764, 6.961, 17.498], [2.745, 9.919, 19.515], [0.652, 4.852, 23.551], [1.8, 3.103, 23.124], [9.741, 10.158, 17.787], [8.297, 3.102, 21.539], [4.252, 1.303, 19.916], [6.797, 3.732, 18.261], [9.711, 8.351, 22.02], [7.049, 3.104, 23.125], [6.231, 5.579, 16.034], [2.911, 3.128, 19.471], [0.655, 8.352, 23.545], [4.462, 8.355, 22.02], [5.576, 10.105, 21.735], [6.288, 6.431, 18.7], [5.176, 4.889, 17.894], [1.877, 2.626, 16.637], [0.654, 1.354, 23.548], [8.296, 6.606, 21.538], [9.55, 1.377, 19.862], [9.772, 8.633, 15.435], [2.929, 7.706, 16.149], [3.095, 4.857, 23.497], [8.098, 6.766, 19.451], [0.325, 6.6, 21.735], [9.797, 3.02, 17.721], [1.491, 8.589, 18.897], [4.121, 6.904, 17.477], [8.418, 10.159, 19.395], [9.514, 8.281, 19.725], [0.327, 3.104, 21.734], [3.046, 10.103, 21.537], [6.272, 9.894, 17.179], [9.712, 4.851, 22.022], [1.534, 4.261, 18.694], [4.278, 8.89, 15.431], [0.387, 1.371, 17.599], [4.267, 8.504, 19.954], [8.346, 1.357, 23.496], [1.798, 10.102, 23.122], [0.056, 8.172, 17.591], [1.778, 1.219, 19.026], [8.3, 6.39, 14.033], [9.712, 1.354, 22.021], [5.904, 1.353, 23.55], [7.048, 6.604, 23.124], [8.356, 3.077, 19.287], [3.096, 8.354, 23.495], [5.375, 8.332, 18.347], [3.096, 1.355, 23.49], [9.442, 4.953, 15.794], [8.343, 4.855, 23.493], [4.462, 4.855, 22.021], [9.028, 4.925, 19.796], [8.347, 8.354, 23.497], [8.296, 10.105, 21.539], [0.737, 4.472, 16.869], [5.575, 3.104, 21.736], [3.046, 6.604, 21.538], [5.904, 8.356, 23.547], [0.915, 3.958, 14.754], [0.323, 10.102, 21.735], [4.208, 2.865, 17.907], [4.464, 1.354, 22.019], [7.05, 10.104, 23.126], [5.575, 6.606, 21.733], [0.306, 1.06, 15.481], [7.119, 1.211, 19.072], [7.979, 5.985, 16.084], [1.036, 2.237, 14.268], [3.997, 10.01, 17.993], [7.032, 8.674, 19.478], [7.986, 1.818, 12.913], [4.788, 5.418, 14.726], [1.086, 9.706, 13.501], [5.402, 10.204, 15.624], [3.052, 6.346, 14.566], [10.078, 4.937, 14.106], [4.052, 4.443, 16.097], [0.479, 6.537, 13.667], [9.535, 7.817, 13.849], [4.275, 4.629, 19.764], [3.604, 2.713, 16.14], [2.801, 1.949, 13.967], [1.534, 9.189, 16.373], [0.501, 9.871, 15.103]]}, "structure_after_r2SCAN": {"cell_angstrom": [10.5, 10.5, 29.0], "elements": "Si O Si O Si O Si Si O O O Si O Si O O O Si O O O O Si O Si O O O O Si O O O O O O Si Si Si Si Si O O O O O Si O O O O O O O O O Si O O O Si Si O O O Si O Si O O Si Si O O Hf Hf O O Hf O Hf O O O O Hf Hf O Hf O Hf O O Hf O O O O O Hf O Hf O O O O Hf O O O O Hf O O Hf O O Hf Hf O O Hf O Hf Hf O Hf O O O Hf O O O Hf O O O O O O Hf Hf O O O Ga Al O O O Al O Al O Al O O Ga O Al O O Al", "tags": "01010000111111011111110110011001001011101000011110000010000101001101001012122112212112211222111221112121111122121111221112221212122122122212122211111111111111111111", "positions_angstrom": [[3.743, 9.258, 7.547], [5.356, 3.911, 10.939], [0.996, 9.025, 6.705], [3.417, 10.498, 12.365], [5.669, 6.847, 7.713], [3.729, 0.395, 7.76], [1.188, 6.043, 6.386], [9.689, 3.949, 6.154], [6.845, 10.306, 11.631], [2.606, 7.967, 12.548], [9.398, 4.232, 12.647], [8.761, 1.394, 9.6], [1.633, 7.009, 10.132], [1.864, 5.435, 10.492], [6.398, 7.084, 9.138], [5.661, 6.518, 13.419], [4.418, 4.132, 13.487], [7.056, 5.975, 12.892], [0.438, 4.716, 10.166], [9.17, 0.231, 10.625], [6.937, 4.33, 12.959], [0.163, 2.018, 12.725], [3.985, 4.706, 6.507], [5.369, 1.901, 12.686], [3.609, 1.575, 12.588], [5.349, 4.508, 5.581], [6.988, 3.467, 7.415], [8.944, 2.7, 10.554], [3.309, 2.356, 11.2], [10.188, 5.199, 8.82], [9.614, 4.097, 7.782], [1.119, 6.579, 16.709], [8.946, 6.193, 9.104], [3.477, 3.138, 6.746], [2.204, 5.396, 12.08], [4.702, 2.614, 8.827], [5.558, 3.659, 12.518], [8.272, 9.572, 11.25], [4.065, 3.354, 10.129], [4.295, 1.884, 7.443], [9.305, 2.696, 12.18], [2.595, 9.152, 6.398], [4.532, 5.652, 7.758], [8.241, 4.316, 5.449], [0.747, 9.041, 8.316], [3.027, 4.549, 9.772], [2.096, 6.579, 13.164], [8.207, 8.503, 10.063], [8.921, 8.945, 12.546], [8.18, 1.117, 6.411], [0.695, 7.567, 6.039], [9.844, 1.242, 8.42], [0.072, 10.287, 6.217], [0.232, 5.026, 5.568], [1.52, 9.53, 10.788], [2.716, 5.594, 5.982], [6.854, 4.629, 6.264], [5.634, 1.477, 6.63], [7.288, 1.22, 8.822], [6.51, 0.054, 14.216], [9.772, 1.103, 6.769], [6.782, 0.831, 12.887], [5.046, 8.304, 7.21], [3.22, 8.6, 8.94], [7.543, 6.377, 11.413], [7.786, 6.966, 9.932], [6.85, 6.189, 6.773], [1.722, 8.525, 9.543], [0.929, 5.877, 7.997], [10.278, 2.436, 5.97], [2.127, 9.49, 12.293], [7.044, 1.832, 7.326], [4.762, 1.384, 15.904], [3.05, 3.178, 21.358], [5.317, 1.176, 17.986], [1.801, 6.67, 22.945], [5.904, 4.924, 23.369], [8.754, 7.008, 17.35], [2.76, 9.988, 19.345], [0.655, 4.92, 23.371], [1.802, 3.172, 22.945], [9.728, 10.219, 17.63], [8.299, 3.171, 21.359], [4.269, 1.36, 19.741], [6.818, 3.826, 18.078], [9.713, 8.42, 21.841], [7.051, 3.172, 22.945], [6.208, 5.648, 15.887], [2.926, 3.17, 19.303], [0.657, 8.42, 23.365], [4.464, 8.424, 21.84], [5.578, 10.174, 21.555], [6.29, 6.491, 18.532], [5.163, 4.951, 17.741], [1.87, 2.669, 16.484], [0.656, 1.422, 23.368], [8.298, 6.675, 21.358], [9.561, 1.442, 19.664], [9.744, 8.695, 15.34], [2.904, 7.782, 16.051], [3.098, 4.926, 23.317], [8.086, 6.828, 19.295], [0.327, 6.668, 21.555], [9.796, 3.107, 17.571], [1.513, 8.658, 18.732], [4.116, 6.963, 17.343], [8.396, 10.227, 19.217], [9.516, 8.342, 19.541], [0.329, 3.172, 21.555], [3.048, 10.171, 21.357], [6.287, 9.943, 17.025], [9.714, 4.92, 21.842], [1.552, 4.31, 18.544], [4.263, 8.936, 15.293], [0.36, 1.443, 17.501], [4.272, 8.582, 19.779], [8.348, 1.426, 23.316], [1.8, 10.17, 22.942], [0.035, 8.228, 17.472], [1.787, 1.286, 18.879], [8.283, 6.428, 13.964], [9.714, 1.423, 21.841], [5.906, 1.422, 23.37], [7.05, 6.673, 22.944], [8.361, 3.159, 19.108], [3.098, 8.422, 23.315], [5.381, 8.386, 18.186], [3.098, 1.424, 23.31], [9.435, 4.99, 15.687], [8.345, 4.923, 23.313], [4.464, 4.924, 21.842], [9.044, 4.994, 19.63], [8.349, 8.423, 23.317], [8.298, 10.174, 21.36], [0.748, 4.534, 16.734], [5.578, 3.173, 21.556], [3.049, 6.673, 21.358], [5.907, 8.425, 23.368], [0.925, 4.036, 14.628], [0.325, 10.171, 21.555], [4.215, 2.908, 17.739], [4.466, 1.422, 21.839], [7.052, 10.173, 22.946], [5.577, 6.674, 21.554], [0.257, 1.131, 15.385], [7.132, 1.291, 18.884], [7.96, 5.997, 15.984], [1.046, 2.301, 14.222], [3.999, 10.076, 17.812], [7.032, 8.729, 19.328], [8.001, 1.873, 12.849], [4.765, 5.482, 14.616], [1.059, 9.808, 13.422], [5.392, 10.239, 15.488], [3.038, 6.404, 14.49], [10.069, 4.994, 14.01], [4.027, 4.491, 15.963], [0.464, 6.596, 13.578], [9.512, 7.858, 13.776], [4.284, 4.683, 19.596], [3.595, 2.752, 15.97], [2.822, 2.019, 13.937], [1.514, 9.262, 16.243], [0.451, 9.948, 15.015]]}, "run_times": ["melt and quench of 2 cells with the learned potential PET-MAD, 64 runs (164 atoms): 2,020 to 6,448 s each on 4 vCPUs (AMD EPYC, Intel Xeon).", "r²SCAN relaxation, 128 runs (164 atoms): 102 to 666 s each on 16 vCPUs (AMD EPYC, Intel Xeon).", "HSE06 single point, 4 runs (164 atoms): 408 to 1,128 s each on 16 vCPUs (AMD EPYC, Intel Xeon)."]}